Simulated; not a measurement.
{"formula": "LiTl3U3Se8", "space_group": "R-3m", "property": "magnetic ground state among collinear orders", "method": {"name": "r²SCAN+rVV10", "program": "dft", "known_error": "On compounds of Ce, Yb and the actinides in our tests, it told rightly whether a magnet has a net moment or is an antiferromagnet in 29 of 41, and gave moments to 30 of 43 that have no magnetic order. Its competing phases and elements may have used any of our builds. Put on one zero, their energies agreed within 0.13 meV per atom in nine of ten, but about one magnetic run in fifty ended in another state."}, "notes": ["The moments are spins alone, and a site's is that within a sphere whose radius is about 0.4 of its atom's shortest bond.", "A label such as Se1 counts that element's sites, in the structure's order.", "The values with spin–orbit coupling rest on a further run, with no atom moved and the spins started along c. All the others leave it out. A small change in an actinide's spin doesn't show that the coupling matters little.", "A partly filled 5f shell has several states in r²SCAN, and a calculation can end in one that is up to 0.1 eV per atom above the lowest, with another gap and another ranking of the magnetic orders.", "The moments on uranium are the spins alone, without the orbital moment, which opposes the spin and is usually as large or larger. The real moments on uranium, and their order, may be quite different, or they may vanish.", "r²SCAN puts the filled 5f levels of uranium too high and the empty ones too low, so the real gap may be much wider than r²SCAN's.", "With spin–orbit coupling a gap in r²SCAN+rVV10 is usually too narrow, so it needn't be nearer the real one than the gap without."], "caution": "Some of these results are doubtful; see the notes after them.", "values": {"magnetic_order": "antiferromagnetic", "kind_of_order_is_decided_in_this_method": true, "net_moment_μB_per_formula_unit": 0.0, "site_moments_μB": {"U": [2.01, -2.01], "Se1": [0.05, -0.05], "Se2": [0.08, -0.08]}, "with_spin_orbit": {"sizes_of_spin_moments_μB": {"U": 1.87}}, "without_it_on_the_same_k_points": {"sizes_of_spin_moments_μB": {"U": 2.01}}, "list_of_orders": [{"order": "the ground state's order (spins opposed in none of the U–U pairs at 4.13 Å and all at 7.98 Å)", "energy_meV_per_magnetic_atom": -2.7}, {"order": "parallel spins", "energy_meV_per_magnetic_atom": 0}, {"order": "spins opposed in 1/3 of the U–U pairs at 4.13 Å and 5/6 at 7.98 Å", "energy_meV_per_magnetic_atom": 18.3}, {"order": "spins opposed in 1/3 of the U–U pairs at 4.13 Å and 2/3 at 7.98 Å", "energy_meV_per_magnetic_atom": 19.1}]}, "structure": {"cell": {"a": 8.264, "c": 22.834}, "sites": [["Li", "3a", 0, 0, 0], ["Tl", "9d", 0.5, 0, 0.5], ["U", "9e", 0.5, 0, 0], ["Se", "6c", 0, 0, 0.2631], ["Se", "18h", 0.1621, 0.8379, 0.5994]], "relaxed_in": "r²SCAN+rVV10", "starting_structure": "a calculated one from the Alexandria database"}, "ground_state": {"method": "r²SCAN+rVV10", "program": "dft", "energy_above_hull_meV_per_atom": 41}, "notes_on_the_results": {"notes": ["By their coarse meshes of k-points, the list's energies can be several meV off.", "Spins are parallel out to 7.16 Å, and opposed in all of the U–U pairs at 7.98 Å and in none at 8.26 Å. The spins form alternating (001) layers, 7.6 Å apart.", "This is the lowest state found from seven collinear starts. The list's distances and energies, per U, are from rougher runs with fewer k-points, on the structure relaxed from parallel spins. With the full k-points, and relaxed only where that promised a gain, this state lies 1.9 meV per U below parallel spins. Relaxing this order promised next to no gain, so its structure is the one to which the parallel start relaxed. The list leaves out further states, from +33 up.", "The ground state's band edges weren't searched for again with spin–orbit coupling, so its gap with that may be too wide."]}}